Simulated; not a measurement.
{"formula": "Sc3Pd2Zn3", "space_group": "P-62m", "property": "Bader charges", "method": {"name": "r²SCAN, with Bader's analysis of the density", "program": "our DFT code", "known_error": "In our tests on over 100 crystals, our DFT code's and VASP's mean charges of an element differed by 0.01 e in the median, and by about 0.3 e at most, in perchlorates, where our DFT code's match a calculation with all the electrons."}, "notes": ["A Bader charge is not an oxidation state: in a salt it's usually smaller, and in an alloy it also counts how the atoms share the space.", "Our own script averages the atoms' charges, and gives any maximum of the density on a bond between two like atoms of a non-metal or metalloid to those atoms.", "Electrons between the atoms, as in an electride, count as an atom's unless the density has a maximum there."], "structure": {"cell": {"a": 6.945, "c": 3.443}, "sites": [["Sc", "3f", 0.4065, 0, 0], ["Pd", "2d", "1/3", "2/3", 0.5], ["Zn", "3g", 0.7738, 0, 0.5]], "relaxed_in": "r²SCAN", "starting_structure": "a calculated one from the Alexandria database"}, "values": {"mean_charges_e": {"Sc": 1.57, "Pd": -1.57, "Zn": -0.52}, "mean_basin_volumes_Å3": {"Sc": 11.4, "Pd": 23.9, "Zn": 20.7}}, "ground_state": {"method": "r²SCAN", "program": "our DFT code", "energy_above_hull_meV_per_atom": 64, "magnetic_order": "none"}, "run_times": {"this_property": ["Our DFT code, r²SCAN single point with Bader charges (8 atoms, 686 k-points): 27 s on 4 vCPUs (AMD EPYC)."]}}